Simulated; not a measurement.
{"material": "amorphous Al₀.₅Dy₀.₅O₁.₀₉N₀.₂₇ on 4H-SiC", "family": "amorphous insulators on GaN and silicon carbide", "design": {"channel": "4H-SiC", "host": "Al", "guest": "Dy", "share": 0.5, "nitrogen": 0.2}, "what": "one cell of amorphous Al₀.₅Dy₀.₅O₁.₀₉N₀.₂₇", "formula": "Al23Dy23N12O51", "method": "Quenched from the melt with the learned potential PET-MAD, which also gave the vibrations, and relaxed with its cell in r²SCAN (our DFT code). The gap with vibrations is from one snapshot, so its difference from the gap at rest is noisy. A gap is at Γ. It passes over one filled level for every 20 anions, and up to as many empty ones that are spread over fewer than ten atoms. The optical permittivity is from r²SCAN in VASP.", "check_against_measurements": {"summary": "Barriers for holes were compared with 18 photoemission values from three groups, mostly of simple oxides on GaN. A change of insulator within one group's values was 0.63 eV off, against 1.03 eV for predicting no change, but among the metal oxides alone it was hardly better than predicting no change. Barriers for electrons failed the same check (1.6 eV off, no better than no change), and oxynitrides, the interface's own dipole and the other properties are unchecked.", "properties": {"barrier for holes": {"bar": "missed, with an error in a change of 0.63 eV, where 0.5 was allowed and predicting no change gives 1.03", "least_change_taken_as_resolved": "0.65 eV"}}, "failed": {"barrier for electrons": "an error in a change of 1.63 eV, against a bar of 0.50 and 1.60 for predicting no change"}}, "known_limit": "Against 12 measured cases on GaN and SiC, ten of this method's conduction edges were within about 0.8 eV, as often high as low. MgO's was about 3 eV too low, and that of an oxide of Al and Ti 1.5 eV too high. So a change in the barrier for electrons between insulators was no better than predicting none. Where our DFT code holds a lanthanide's 4f shell in the core, it uses pslibrary's PAW files with an added f projector. That projector was set by agreement with VASP, so a repeat in VASP isn't wholly independent.", "caveats": ["The learned potential treated Dy as Y. DFT has Dy with its 4f shell in the core, so the edges leave out any 4f levels.", "By our own rule, a cell is partly crystallised if its cations' strongest Bragg peak is over half a perfect crystal's. Glassy ones have 0.15 to 0.4 of it, and some lie between.", "The hybrid's gaps of these glasses can miss those of real films by about 2 eV either way. Silica's is 9.9 eV against a measured 8.9 (Afanas'ev and Stesmans, 2000), and MgO's barriers on GaN are 2.3 eV for holes and 0.1 for electrons, against a measured 1.2 and 2.8 (Supardan and colleagues, 2019)."], "quench_ps": 13.8, "partly_crystallised": false, "density_g_cm3": 6.132, "optical_permittivity_zz": 3.694, "gap_ev": {"r2scan": 3.392, "hse06": 4.239, "dielectric_dependent_pbe0": 5.137, "dielectric_dependent_pbe0_with_vibrations": 4.834}, "cations": {"Al": {"anions_around": 4.13, "median_bond_angstrom": 1.812}, "Dy": {"anions_around": 6.435, "median_bond_angstrom": 2.339}}, "largest_force_left_ev_angstrom": 0.026, "structure_from_learned_potential": {"lattice_angstrom": [[11.365, 0.0, 0.0], [0.0, 11.365, 0.0], [0.0, 0.0, 11.365]], "sites_fractional": [["Dy", 0.4421, 0.3573, 0.7729], ["O", 0.7684, 0.4728, 0.016], ["N", 0.1483, 0.2353, 0.6257], ["Dy", 0.2815, 0.8425, 0.3099], ["Al", 0.5561, 0.839, 0.6977], ["Dy", 0.1764, 0.2294, 0.8575], ["O", 0.3794, 0.5036, 0.6538], ["Al", 0.8953, 0.1001, 0.9114], ["Al", 0.7918, 0.7441, 0.2621], ["O", 0.1439, 0.3666, 0.0233], ["Al", 0.4561, 0.8349, 0.0838], ["N", 0.545, 0.7053, 0.038], ["Dy", 0.1472, 0.5698, 0.788], ["Al", 0.3174, 0.8748, 0.6098], ["Al", 0.2052, 0.5811, 0.3892], ["Al", 0.3049, 0.4185, 0.0085], ["Dy", 0.4274, 0.4674, 0.4658], ["Dy", 0.7203, 0.6977, 0.5529], ["Al", 0.7352, 0.5008, 0.3742], ["O", 0.5342, 0.6881, 0.6907], ["O", 0.311, 0.8142, 0.0419], ["O", 0.8469, 0.5516, 0.4779], ["O", 0.2934, 0.5706, 0.062], ["Dy", 0.7058, 0.4102, 0.6002], ["O", 0.3528, 0.6644, 0.8535], ["O", 0.6709, 0.774, 0.3627], ["Al", 0.2648, 0.1247, 0.6406], ["O", 0.6151, 0.5463, 0.4731], ["O", 0.2344, 0.0912, 0.9944], ["N", 0.2492, 0.7408, 0.6678], ["N", 0.7321, 0.59, 0.2446], ["O", 0.0158, 0.3004, 0.4232], ["O", 0.384, 0.8762, 0.4735], ["O", 0.9359, 0.0903, 0.7603], ["Dy", 0.6909, 0.8509, 0.9908], ["O", 0.138, 0.7679, 0.1907], ["Dy", 0.7945, 0.9554, 0.7051], ["N", 0.9291, 0.7227, 0.6506], ["O", 0.3445, 0.167, 0.7678], ["Al", 0.2014, 0.7004, 0.0646], ["O", 0.6339, 0.8954, 0.8169], ["Dy", 0.5618, 0.9237, 0.4136], ["N", 0.0897, 0.6798, 0.4408], ["Dy", 0.9616, 0.1686, 0.5895], ["Dy", 0.3983, 0.1159, 0.0915], ["Dy", 0.5169, 0.0585, 0.8269], ["N", 0.9269, 0.3877, 0.1848], ["Dy", 0.0576, 0.8495, 0.5503], ["O", 0.4201, 0.9136, 0.7251], ["Al", 0.4837, 0.2019, 0.4817], ["O", 0.5955, 0.1204, 0.4102], ["O", 0.6725, 0.1127, 0.7325], ["Al", 0.7448, 0.2403, 0.7815], ["O", 0.643, 0.3642, 0.7915], ["O", 0.494, 0.4704, 0.2745], ["Dy", 0.6567, 0.5669, 0.8863], ["N", 0.7457, 0.3427, 0.3898], ["O", 0.0219, 0.9747, 0.1209], ["O", 0.8513, 0.9521, 0.9249], ["O", 0.0207, 0.1716, 0.9732], ["N", 0.4813, 0.462, 0.9498], ["O", 0.9213, 0.7949, 0.3362], ["Al", 0.8901, 0.3025, 0.3211], ["O", 0.1214, 0.1736, 0.2203], ["O", 0.2032, 0.9783, 0.6498], ["O", 0.9337, 0.6536, 0.1541], ["O", 0.2266, 0.4311, 0.4365], ["O", 0.806, 0.7084, 0.9049], ["Al", 0.3832, 0.6497, 0.7007], ["Al", 0.6855, 0.2099, 0.3196], ["Al", 0.1199, 0.3682, 0.5328], ["Dy", 0.9466, 0.9844, 0.2998], ["N", 0.6534, 0.88, 0.5807], ["O", 0.8323, 0.151, 0.2936], ["Al", 0.8804, 0.636, 0.7825], ["Dy", 0.2348, 0.1247, 0.3692], ["O", 0.3378, 0.0298, 0.2519], ["Al", 0.8404, 0.525, 0.15], ["O", 0.0655, 0.4904, 0.6122], ["Al", 0.4256, 0.6106, 0.9806], ["O", 0.3484, 0.6388, 0.3735], ["O", 0.7502, 0.57, 0.7153], ["O", 0.919, 0.9913, 0.5299], ["Al", 0.4585, 0.3321, 0.2363], ["Dy", 0.2493, 0.8398, 0.8511], ["O", 0.833, 0.2887, 0.6626], ["Al", 0.1045, 0.098, 0.0853], ["O", 0.4968, 0.2045, 0.944], ["N", 0.7948, 0.2263, 0.9324], ["Dy", 0.5412, 0.6509, 0.2574], ["O", 0.7907, 0.8555, 0.1534], ["O", 0.2644, 0.4019, 0.8501], ["O", 0.1305, 0.9623, 0.3886], ["O", 0.1283, 0.5537, 0.256], ["Dy", 0.6345, 0.3153, 0.0133], ["O", 0.5831, 0.2419, 0.1953], ["O", 0.4657, 0.832, 0.2385], ["O", 0.5221, 0.3186, 0.5753], ["Al", 0.9821, 0.6039, 0.5413], ["Dy", 0.1223, 0.3732, 0.2143], ["Al", 0.0346, 0.6858, 0.2796], ["O", 0.51, 0.9662, 0.019], ["O", 0.4022, 0.2738, 0.368], ["O", 0.3675, 0.1133, 0.5276], ["Dy", 0.937, 0.3669, 0.9782], ["O", 0.9691, 0.5193, 0.8454], ["N", 0.114, 0.7268, 0.9293], ["O", 0.3479, 0.316, 0.1284], ["Dy", 0.9608, 0.8101, 0.0295]]}, "structure_after_r2scan": {"lattice_angstrom": [[11.379, -0.178, -0.328], [-0.178, 11.309, 0.14], [-0.328, 0.14, 11.254]], "sites_fractional": [["Dy", 0.4444, 0.3409, 0.7831], ["O", 0.7695, 0.48, 0.0154], ["N", 0.1652, 0.2233, 0.5994], ["Dy", 0.2672, 0.861, 0.2788], ["Al", 0.5567, 0.8179, 0.7123], ["Dy", 0.1654, 0.202, 0.8272], ["O", 0.3825, 0.4865, 0.6578], ["Al", 0.9207, 0.1011, 0.9336], ["Al", 0.7789, 0.7613, 0.2687], ["O", 0.1367, 0.4601, 0.0439], ["Al", 0.4457, 0.8272, 0.0879], ["N", 0.545, 0.7098, 0.0535], ["Dy", 0.1456, 0.5612, 0.793], ["Al", 0.3069, 0.851, 0.6078], ["Al", 0.2184, 0.6021, 0.3858], ["Al", 0.2859, 0.4119, 0.0172], ["Dy", 0.4342, 0.4619, 0.4666], ["Dy", 0.7463, 0.7049, 0.5356], ["Al", 0.7319, 0.5001, 0.3685], ["O", 0.5321, 0.6686, 0.7405], ["O", 0.296, 0.7798, 0.0876], ["O", 0.8555, 0.5399, 0.4728], ["O", 0.3345, 0.5481, 0.0857], ["Dy", 0.7163, 0.4032, 0.5946], ["O", 0.3468, 0.6361, 0.8743], ["O", 0.6609, 0.7886, 0.3601], ["Al", 0.273, 0.1056, 0.6293], ["O", 0.6213, 0.5493, 0.4688], ["O", 0.2283, 0.0965, 0.9908], ["N", 0.2516, 0.7172, 0.6821], ["N", 0.7311, 0.6045, 0.2448], ["O", 0.0106, 0.3024, 0.4235], ["O", 0.3529, 0.8642, 0.4629], ["O", 0.9875, 0.1092, 0.7848], ["Dy", 0.7077, 0.8202, 0.989], ["O", 0.0768, 0.8443, 0.2008], ["Dy", 0.7854, 0.9593, 0.7181], ["N", 0.944, 0.7121, 0.6413], ["O", 0.3464, 0.149, 0.7633], ["Al", 0.2036, 0.6397, 0.0752], ["O", 0.6279, 0.8917, 0.8323], ["Dy", 0.5401, 0.918, 0.429], ["N", 0.0914, 0.6795, 0.4315], ["Dy", 0.9654, 0.1629, 0.5911], ["Dy", 0.3986, 0.1104, 0.0838], ["Dy", 0.5106, 0.0465, 0.8217], ["N", 0.9212, 0.4057, 0.196], ["Dy", 0.0413, 0.8598, 0.5372], ["O", 0.4219, 0.8947, 0.7148], ["Al", 0.4866, 0.1973, 0.481], ["O", 0.5921, 0.1126, 0.4134], ["O", 0.6712, 0.109, 0.737], ["Al", 0.7509, 0.2345, 0.7887], ["O", 0.6558, 0.3602, 0.7897], ["O", 0.5046, 0.4641, 0.2742], ["Dy", 0.6609, 0.551, 0.859], ["N", 0.739, 0.3401, 0.3857], ["O", 0.9973, 0.0346, 0.0743], ["O", 0.859, 0.9483, 0.9094], ["O", 0.0489, 0.2324, 0.9722], ["N", 0.5071, 0.4527, 0.9417], ["O", 0.9067, 0.8016, 0.3588], ["Al", 0.8824, 0.3065, 0.3223], ["O", 0.1238, 0.214, 0.2153], ["O", 0.2017, 0.9617, 0.6395], ["O", 0.9352, 0.6643, 0.1491], ["O", 0.2151, 0.4425, 0.4153], ["O", 0.8147, 0.7039, 0.8912], ["Al", 0.3819, 0.6262, 0.7207], ["Al", 0.6802, 0.2022, 0.3202], ["Al", 0.1258, 0.3665, 0.5245], ["Dy", 0.9404, 0.9894, 0.2592], ["N", 0.6483, 0.8581, 0.594], ["O", 0.8257, 0.1531, 0.2896], ["Al", 0.8846, 0.6343, 0.7703], ["Dy", 0.2216, 0.1431, 0.3709], ["O", 0.306, 0.0438, 0.242], ["Al", 0.8351, 0.5392, 0.1511], ["O", 0.0779, 0.4818, 0.6095], ["Al", 0.4491, 0.5893, 0.9921], ["O", 0.3689, 0.6328, 0.3834], ["O", 0.7536, 0.5706, 0.6947], ["O", 0.9037, 0.9846, 0.5678], ["Al", 0.4556, 0.3282, 0.2321], ["Dy", 0.2708, 0.8169, 0.8707], ["O", 0.8369, 0.2729, 0.6653], ["Al", 0.1162, 0.1393, 0.0816], ["O", 0.51, 0.1938, 0.9412], ["N", 0.8095, 0.221, 0.9417], ["Dy", 0.5327, 0.6532, 0.2646], ["O", 0.7996, 0.8717, 0.1561], ["O", 0.256, 0.3775, 0.864], ["O", 0.0947, 0.999, 0.3909], ["O", 0.1606, 0.6175, 0.2291], ["Dy", 0.6469, 0.3103, 0.0186], ["O", 0.5725, 0.232, 0.1941], ["O", 0.4639, 0.8568, 0.2405], ["O", 0.5297, 0.3123, 0.5765], ["Al", 0.9935, 0.597, 0.5366], ["Dy", 0.1108, 0.4074, 0.2307], ["Al", 0.0246, 0.7151, 0.2792], ["O", 0.4395, 0.9471, 0.9852], ["O", 0.3999, 0.2755, 0.3683], ["O", 0.376, 0.0984, 0.5219], ["Dy", 0.9396, 0.3866, 0.9798], ["O", 0.9635, 0.5133, 0.8319], ["N", 0.1204, 0.7112, 0.9382], ["O", 0.3444, 0.3031, 0.1184], ["Dy", 0.9831, 0.8155, 0.0194]]}, "run_times": ["r²SCAN and HSE06 on the channel's crystal in our DFT code (8 atoms): 8 s on 16 vCPUs (Intel Xeon).", "melt, quench and vibrations of the glass with PET-MAD, 6 runs (109 atoms): 1,668 to 1,944 s each on 4 vCPUs (AMD EPYC).", "r²SCAN relaxation of the glass in our DFT code, 6 runs (109 atoms): 128 to 731 s each on 16 vCPUs (AMD EPYC, Intel Xeon).", "levels of the glass in our DFT code, once with HSE06 and twice with dielectric-dependent PBE0, 6 runs (109 atoms): 187 to 543 s each on 16 vCPUs (AMD EPYC, Intel Xeon).", "melt and quench of the insulator on the channel with PET-MAD, 10 runs (283 atoms): 1,103 to 1,355 s each on 16 vCPUs (AMD EPYC).", "r²SCAN relaxation of the stack in our DFT code, 10 runs (379 atoms): 196 to 485 s each on 16 vCPUs (AMD EPYC, Intel Xeon)."]}